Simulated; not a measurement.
{"formula": "ScAl3", "space_group": "Pm-3m", "property": "Seebeck coefficient against doping and temperature", "of": {"carriers": "electrons"}, "method": {"name": "Boltzmann equation at a constant relaxation time, on HSE06's bands with spin–orbit coupling, as our own script fitted them to its levels and r²SCAN's", "program": "The DFT code and BoltzTraP2 26.3.1", "known_error": "In our tests on five undoped semimetals at 300 K, it had the wrong sign in two, and missed the measured coefficients by 8 to 79 μV/K, while it gave another, Fe₂VAl, a false gap of about 1 eV. In later tests with the DFT code on ScAs and WSi₂, whose bands overlap by over 1 eV, it had the right signs, and missed their small coefficients by up to 7 μV/K. Our only test on a doped crystal whose bands overlap by over 0.1 eV in r²SCAN was Cu₃SbSe₄, which is really a semiconductor, and there it missed measured coefficients by up to 370 μV/K."}, "notes": ["Each mass is that of one parabolic band with as many electrons and the same conductivity or Seebeck coefficient. Those are of the electrons alone, and count the undoped crystal's own among them. The Seebeck mass is null where no such band was found.", "While one sign of carrier conducts, the coefficient depends on how the relaxation time changes with energy, and not on its length. The second set of values has scattering in proportion to the density of states, which in doped crystals missed measurements by more, nearly always falling short, and sometimes had the wrong sign. Among undoped semimetals it had the measured sign in CoSi, NbP, NbAs, TaAs and ScAs, but on r²SCAN's bands not in Fe₂VAl.", "Doping only moves the Fermi level in the static crystal's bands, which is crude at 10²¹ per cm³. Phonon drag and polarons are left out, and whether the crystal can be so doped or so heated isn't calculated."], "caution": "Some of these results are doubtful; see the notes after them.", "values": {"net_doping_per_cm3": [1e+18, 1e+19, 1e+20, 1e+21], "seebeck_coefficient_microvolt_per_K": {"300 K": [1, 1, 1, 1], "600 K": [2, 2, 2, 3], "900 K": [2, 2, 2, 3]}, "seebeck_coefficient_with_scattering_by_density_of_states_microvolt_per_K": {"300 K": [-2, -2, -2, -1], "600 K": [-1, -1, -1, 2], "900 K": [0, 0, 1, 4]}, "conductivity_over_relaxation_time_1e18_per_ohm_m_s": {"300 K": [820, 820, 820, 810], "600 K": [810, 810, 810, 810], "900 K": [810, 810, 810, 800]}, "undoped_seebeck_coefficient_microvolt_per_K": {"300 K": 1, "600 K": 2, "900 K": 2}, "undoped_seebeck_coefficient_with_scattering_by_density_of_states_microvolt_per_K": {"300 K": -2, "600 K": -1, "900 K": 0}, "undoped_conductivity_over_relaxation_time_1e18_per_ohm_m_s": {"300 K": 820, "600 K": 810, "900 K": 810}, "undoped_carriers_of_each_sign_per_cm3": {"300 K": 6e+21, "600 K": 6e+21, "900 K": 6e+21}, "fermi_level_above_the_conduction_band_bottom_eV": {"300 K": [3.65, 3.65, 3.65, 3.72], "600 K": [3.65, 3.65, 3.66, 3.72], "900 K": [3.65, 3.65, 3.66, 3.72]}, "conductivity_mass_in_electron_masses": {"300 K": [0.43, 0.43, 0.43, 0.44], "600 K": [0.43, 0.43, 0.43, 0.44], "900 K": [0.43, 0.43, 0.43, 0.43]}, "seebeck_mass_in_electron_masses": {"300 K": [null, null, null, null], "600 K": [0.29, 0.29, 0.3, 0.35], "900 K": [0.36, 0.36, 0.36, 0.44]}, "overlap_of_these_bands_eV": 4.66}, "structure": {"cell": {"a": 4.086}, "sites": [["Sc", "1a", 0, 0, 0], ["Al", "3c", 0, 0.5, 0.5]], "relaxed_in": "r²SCAN", "starting_structure": "a calculated one from the Materials Project"}, "ground_state": {"method": "r²SCAN", "program": "dft", "energy_above_hull_meV_per_atom": 0, "magnetic_order": "none"}, "notes_on_the_results": {"notes": ["The bands are r²SCAN's, corrected by a fit to HSE06's own levels at 78 k-points. Near the edges the fit misses a point that is left out of it by about 19 meV, on average.", "The bands have an overlap of 4.66 eV, against an overlap of 4.24 eV in r²SCAN with spin–orbit coupling. A narrow gap or an overlap can change much with the method, and these results with it.", "Within 0.3 eV of their bottom, the conduction bands have minima at R (one valley). Valleys with a barrier of under 15 meV between them count as one.", "BoltzTraP2 interpolated the bands from 716 k-points that symmetry leaves distinct, and misses further points in and around the overlap by about 5 meV.", "If the real crystal has a gap, even HSE06 may leave it too narrow or closed, since the structure was relaxed without one, which can move the bonds that set it.", "The undoped crystal's own electrons and holes change the coefficient by 10 μV/K or more up to 10²⁰ per cm³ at 300 K, up to 10²¹ at 600 K and up to 10²¹ at 900 K, and the second set's often at heavier doping and lower temperature too. Those values, of which some even have their sign reversed, hang on the overlap, and on giving electrons and holes the same relaxation time.", "The undoped values hang on the overlap, and the coefficient above all on the assumption that electrons and holes have the same relaxation time. At 300 and 600 K the two sets disagree even in its sign, so the bands alone don't settle it.", "No doping that was calculated gives the coefficient the carriers' own sign, so they have no power factor.", "The remaining notes are on the crystal's structure and ground state.", "Learned potentials relaxed some other structures of this formula and put them higher, and DFT didn't calculate them, so one may still be lower."]}, "run_times": {"this_property": ["r²SCAN+SOC single point with band energies, 4 runs (4 atoms, 686 k-points): from 6 s (bands at 15 k-points) to 8 s (bands at 10 k-points) on 4 vCPUs, summing to 29 s.", "r²SCAN+SOC single point with band energies, 3 runs (4 atoms, 686 k-points): from 6 s (bands at 243 k-points) to 9 s (bands at 225 k-points) on 16 vCPUs (AMD EPYC), summing to 21 s.", "Gaussian-process model of a hybrid's correction to the bands, 4 runs: 2 s each on 4 vCPUs (AMD EPYC), summing to 8 s.", "HSE06+SOC single point with band energies, 3 runs (4 atoms, 5×5×5 k-mesh, light settings): from 88 s (bands at 20 k-points) to 3.2 min (bands at 28 k-points) on 16 vCPUs (AMD EPYC), summing to 6.5 min.", "BoltzTraP2, band interpolation and Boltzmann transport (4 atoms, 9 bands, 716 irreducible k-points): 61 s on 4 vCPUs (AMD EPYC).", "BoltzTraP2, band interpolation and search for valleys (4 atoms, 9 bands, 716 irreducible k-points): 49 s on 4 vCPUs (AMD EPYC).", "Together these used 2.0 vCPU-hours."]}}